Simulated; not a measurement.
{"formula": "Cs2KScSb2", "space_group": "Ibam", "property": "refractive index and optical absorption", "method": {"name": "r²SCAN+rVV10 by independent particles, moved to HSE06's gap, without excitons, local fields, phonons or spin–orbit coupling", "program": "dft", "known_error": "In our tests on 54 crystals with direct gaps over 1.2 eV, it missed the refractive index measured below the gap by 3% on average, while Abbe numbers were about a quarter too high, and absorption near the edge was often only half the measured."}, "notes": ["If p, d or f levels of Sb form a band edge, spin–orbit coupling mixes them, which can shrink the spread between polarisations.", "The onsets share the error of HSE06's gap. In our tests on 150 semiconductors to which it gave 1 to 4 eV, HSE06 missed the measured gap by 0.3 eV on average, and was up to about 1 eV too narrow in ionic ones.", "The remaining notes are on the crystal's structure and ground state.", "The gap in r²SCAN+rVV10 is typically 20 to 30% too narrow, by our tests."], "caution": "Some of these results are doubtful; see the notes after them.", "structure": {"cell": {"a": 7.991, "b": 17.028, "c": 7.439}, "sites": [["Cs", "8j", 0.232, 0.1788, 0], ["K", "4a", 0, 0, 0.25], ["Sc", "4b", 0.5, 0, 0.25], ["Sb", "8j", 0.1934, 0.4064, 0]], "relaxed_in": "r²SCAN+rVV10", "starting_structure": "a guess, made by putting other elements into another crystal's structure, and relaxing or resizing it with learned potentials"}, "values": {"refractive_index_at_long_wavelengths": 2.49, "electronic_permittivity": 6.19, "refractive_index_at_589_nm": 3.03, "refractive_index_at_589_nm_by_polarisation": {"along a": 2.86, "along b": 3.01, "along c": 3.26}, "birefringence_at_long_wavelengths": 0.208, "birefringence_at_589_nm": 0.395, "abbe_number": null, "onset_of_direct_absorption_at_1_per_μm_eV": 1.81, "onset_above_band_gap_eV": 0.02, "onset_of_direct_absorption_at_10_per_μm_eV": 2.28, "direct_absorption_at_589_nm_per_μm": 7.2, "efficiency_of_an_ideal_solar_cell_0.5_μm_thick_by_direct_absorption_percent": 26.3}, "ground_state": {"method": "r²SCAN+rVV10", "program": "dft", "energy_above_hull_meV_per_atom": 0, "magnetic_order": "none"}, "notes_on_the_results": {"notes": ["Every transition is moved up by 0.38 eV, which makes the least direct gap 1.80 eV, as in HSE06. That is also its band gap, to within 0.02 eV.", "The transition across r²SCAN+rVV10's least direct gap, at Γ, is allowed: its Kane energy 2|p|²/m is 1.42 eV, as a mean over polarisations (0.00 along a, 0.00 along b and 4.3 along c). That is summed over the 2 transitions within about 0.03 eV of the lowest.", "Some polarisation reaches 1 per μm at 1.80 eV, and at 2.30 eV all of them do, a spread of 0.50 eV. By axis, it is first reached at 2.30 eV along a, 1.93 eV along b and 1.80 eV along c.", "Up to 9 eV, the mean ε₂, smoothed by 0.1 eV, has peaks of 6.4 at 2.6 eV, 8.1 at 3.3 eV, 7.7 at 3.9 eV and 7.5 at 4.6 eV.", "Light of 589 nm lies above the direct gap, so the index there is the real part of a complex one, which we haven't tested and which can change fast with the wavelength. The mean index rises by 0.0003 from 656 to 486 nm, for an Abbe number of 5817.8, which doesn't count, since the crystal absorbs at or near those wavelengths.", "Sunlight (AM1.5G) offers 19.9 mA/cm² above the band gap of 1.79 eV, of which a film 500 nm thick on a mirror, with no reflection at its front, absorbs 19.2. With only the radiative loss of a perfect absorber with that gap, a film's efficiency would be 26.3%."]}, "run_times": {"this_property": ["HSE06 single point with band energies (12 atoms, 32 k-points, bands at 5 k-points): 36 s on 32 vCPUs (Intel Xeon).", "r²SCAN+rVV10 single point with independent-particle optics (12 atoms, 32 k-points, 162 bands, k·p interpolation between the k-points): 77 s on 4 vCPUs (Intel Xeon).", "r²SCAN+rVV10 single point with independent-particle optics (12 atoms, 32 k-points, 1 k-point for the optics, 32 empty bands): 45 s on 4 vCPUs (Intel Xeon).", "Together these used 27 vCPU-minutes."]}}